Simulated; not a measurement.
{"formula": "La3AgO6", "space_group": "P2/m", "property": "Seebeck coefficient against doping and temperature", "of": {"carriers": "electrons"}, "method": {"name": "Boltzmann equation at a constant relaxation time, on r²SCAN's bands with spin–orbit coupling", "program": "The DFT code and BoltzTraP2 26.3.1", "known_error": "In our only tests with gaps over 1 eV in r²SCAN, on three oxides and TiCoSb, whose gaps reach 2.2 eV, it fell short of all 14 measured coefficients, typically by a third."}, "notes": ["BoltzTraP2 interpolated the bands from 338 k-points that symmetry leaves distinct, and misses further points near the edges by about 1 meV.", "Each mass is that of one parabolic band with as many electrons and the same conductivity or Seebeck coefficient.", "While one sign of carrier conducts, the coefficient depends on how the relaxation time changes with energy, and not on its length. The second set of values has scattering in proportion to the density of states, which in doped crystals missed measurements by more, nearly always falling short, and sometimes had the wrong sign.", "The highest power factor is sought among the dopings of 10¹⁷ to 10²¹ per cm³ that give the coefficient the carriers' own sign, and leave the Fermi level within 0.5 eV of the gap.", "Doping only moves the Fermi level in the static crystal's bands, which is crude at 10²¹ per cm³. Phonon drag and polarons are left out, and whether the crystal can be so doped or so heated isn't calculated.", "The remaining notes are on the crystal's structure and ground state.", "In our tests on oxides and fluorides of Cu or Ag that is beyond divalent, the gap in r²SCAN was typically 45 to 65% narrower than HSE06's, which may itself be too wide."], "caution": "Some of these results are doubtful; see the notes after them.", "values": {"net_doping_per_cm3": [1e+18, 1e+19, 1e+20, 1e+21], "seebeck_coefficient_microvolt_per_K": {"300 K": [-615, -418, -224, -57], "600 K": [-685, -487, -289, -100], "900 K": [-714, -522, -323, -128]}, "seebeck_coefficient_with_scattering_by_density_of_states_microvolt_per_K": {"300 K": [-572, -375, -192, -48], "600 K": [-660, -462, -267, -83], "900 K": [-694, -498, -300, -104]}, "seebeck_coefficient_by_axis_microvolt_per_K": {"best conducting": {"300 K": [-619, -421, -228, -58], "600 K": [-688, -490, -292, -103], "900 K": [-721, -525, -327, -132]}, "second": {"300 K": [-612, -414, -221, -54], "600 K": [-681, -483, -285, -94], "900 K": [-703, -514, -316, -118]}, "third": {"300 K": [-562, -364, -168, -20], "600 K": [-625, -427, -230, -54], "900 K": [-575, -466, -270, -85]}}, "conductivity_over_relaxation_time_1e18_per_ohm_m_s": {"300 K": [0.016, 0.16, 1.6, 15], "600 K": [0.015, 0.15, 1.5, 14], "900 K": [0.014, 0.14, 1.4, 13]}, "conductivity_over_relaxation_time_by_axis_1e18_per_ohm_m_s": {"best conducting": {"300 K": [0.034, 0.34, 3.4, 32], "600 K": [0.033, 0.33, 3.3, 30], "900 K": [0.031, 0.31, 3.0, 28]}, "second": {"300 K": [0.013, 0.13, 1.3, 11], "600 K": [0.012, 0.12, 1.2, 10], "900 K": [0.011, 0.11, 1.0, 9.2]}, "third": {"300 K": [0.0016, 0.016, 0.14, 0.51], "600 K": [0.00096, 0.0095, 0.088, 0.47], "900 K": [0.00071, 0.0067, 0.063, 0.4]}}, "undoped_seebeck_coefficient_microvolt_per_K": {"900 K": -410}, "undoped_seebeck_coefficient_with_scattering_by_density_of_states_microvolt_per_K": {"900 K": -655}, "undoped_seebeck_coefficient_by_axis_microvolt_per_K": {"best conducting": {"900 K": -671}, "second": {"900 K": -164}, "third": {"900 K": 683}}, "undoped_conductivity_over_relaxation_time_1e18_per_ohm_m_s": {"900 K": 0.0017}, "undoped_conductivity_over_relaxation_time_by_axis_1e18_per_ohm_m_s": {"best conducting": {"900 K": 0.0032}, "second": {"900 K": 0.0015}, "third": {"900 K": 0.00042}}, "undoped_carriers_of_each_sign_per_cm3": {"900 K": 9e+16}, "fermi_level_above_the_conduction_band_bottom_eV": {"300 K": [-0.12, -0.06, 0.01, 0.14], "600 K": [-0.29, -0.17, -0.05, 0.13], "900 K": [-0.48, -0.31, -0.12, 0.11]}, "conductivity_mass_in_electron_masses": {"300 K": [1.7, 1.7, 1.8, 1.9], "600 K": [1.9, 1.9, 1.9, 2.0], "900 K": [2.0, 2.0, 2.0, 2.2]}, "seebeck_mass_in_electron_masses": {"300 K": [2.6, 2.6, 2.5, 1.9], "600 K": [2.2, 2.2, 2.2, 1.8], "900 K": [1.9, 1.9, 1.9, 1.6]}, "highest_power_factor_over_relaxation_time_1e10_W_per_m_K2_s": {"300 K": 9.1, "600 K": 17, "900 K": 23}, "doping_at_that_power_factor_per_cm3": {"300 K": 2e+20, "600 K": 4e+20, "900 K": 5e+20}, "seebeck_coefficient_at_that_power_factor_microvolt_per_K": {"300 K": -157, "600 K": -170, "900 K": -179}, "gap_of_these_bands_eV": 1.42}, "structure": {"cell": {"a": 3.979, "b": 5.754, "c": 6.978, "beta": 104.16}, "sites": [["Ag", "1a", 0, 0, 0], ["La", "1c", 0, 0, 0.5], ["La", "2n", 0.3854, 0.5, 0.2258], ["O", "2l", 0.5, 0.2538, 0.5], ["O", "4o", 0.1375, 0.2487, 0.8332]], "relaxed_in": "r²SCAN", "starting_structure": "a calculated one, made by putting other elements into a structure from the Materials Project or the Crystallography Open Database and relaxing it with the learned potential PET-OMat"}, "ground_state": {"method": "r²SCAN", "program": "dft", "energy_above_hull_meV_per_atom": 0, "magnetic_order": "none"}, "notes_on_the_results": {"notes": ["The bands have a gap of 1.42 eV, against a gap of 1.42 eV without spin–orbit coupling. r²SCAN puts empty f bands too low and filled ones too high, so these results would be unreliable if the narrow f bands of La lay near a band edge, which this calculation doesn't tell.", "Within 0.3 eV of their bottom, the conduction bands have minima at the zone-boundary point k = (0, 0.5, 0.5) (one valley). Here k is in the reciprocal axes of the conventional cell. Valleys with a barrier of under 15 meV between them count as one.", "The undoped values hang on the gap, and the coefficient above all on the assumption that electrons and holes have the same relaxation time. At 900 K they hold only for a perfect crystal, since a real one's defects can outnumber so few carriers. At 300 and 600 K the gap is too wide for the sums to give them.", "The values without an axis are for grains of all orientations side by side. In so low a symmetry the axes are the conductivity's principal ones, which are found anew at each doping and temperature. It can conduct under 5% as well along the third as it does at best, so the coefficient there is of little use, and a few carriers of the other sign can set it.", "The remaining notes are on the crystal's structure and ground state.", "The crystal's relaxation began in space group P-1 with 10 atoms in the primitive cell, and ended within 0.03 Å of the higher symmetry of space group P2/m."]}, "run_times": {"this_property": ["r²SCAN+SOC single point with band energies, 2 runs (10 atoms, 60 k-points): 24 s (bands at 132 k-points) and 42 s (bands at 246 k-points) on 16 vCPUs (AMD EPYC).", "BoltzTraP2, band interpolation and Boltzmann transport (10 atoms, 11 bands, 338 irreducible k-points): 6 s on 4 vCPUs (AMD EPYC).", "BoltzTraP2, band interpolation and search for valleys (10 atoms, 11 bands, 338 irreducible k-points): 2 s on 4 vCPUs (AMD EPYC).", "Together these used 18 vCPU-minutes."]}}